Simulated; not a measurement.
{"film": "amorphous InGaZnO₄ (cooled at 3 K/ps)", "defect": "one F in place of an O", "series": "F atoms in place of O in amorphous InGaZnO₄ (cooled at 3 K/ps), from site to site", "method": "Plane-wave PAW DFT in our DFT code, at the one k-point (¼, ¼, ¼) and at the film's own fixed lattice. r²SCAN found the structures, with the middle of a smooth cutoff at 330 eV in the searches and then at 540 eV. HSE06, DD-PBE0 and HISS are single points at those structures, at 510 eV. DD-PBE0 has 1/ε∞ = 0.275 of exact exchange, by the film's calculated ε∞, and HISS is a double range-separated hybrid. An even number of electrons was relaxed without spin, and then tested for a lower magnetic state in r²SCAN, but not in the hybrids. \"HSE06, relaxed\" is no single point, but has each structure converged again in HSE06. At each charge DFT relaxed starting structures about the site. Where a first round of those gave a form of the wanted sort, with an even number of electrons, a learned potential proposed more. The lowest form of that sort was taken, which needn't be the lowest in the cell. Where hops were searched, it then settled, step by step, into any lower minimum that it reaches with its charge kept, either over less than 0.2 eV or, if that minimum is no hop away, by a way no higher than its lowest hop. The film wasn't annealed about it. At +1 it's the ion F⁻ at the chosen O's site, or within 2.5 Å of it. At −1, r²SCAN searched for a form that traps two further electrons on metals, of which one lies within 4.2 Å of that site or of the ion. Where there is none, or the level (+1/−1) lies over the conduction edge, it's a shallow donor as far as this search shows, and any such trap is at most metastable. Its starts had the ion at or beside its site, so that form and level are for an ion that has had no time to diffuse away. Parting into a neutral vacancy and a distant ion is often lower, and is estimated apart, where both were calculated. That adds the vacancy's formation energy to that of the added ion that is its cell's lowest in r²SCAN, with no interaction or barrier. Charge 0 wasn't searched, since all three traps of one electron that we tested gave it to the band in a larger cell. A formation energy has the Fermi level at the same method's conduction edge, counts F from ½F₂ and O from ½O₂ at rest, and has Kumagai and Oba's correction for a charge's images. A level (q/q′) is the Fermi level at which those charges' lowest forms tie. Unless they say otherwise, levels are counted from the same method's conduction edge in the perfect cell, with its atoms at rest, so a positive one is in the band. The valence edge is that cell's highest filled level, and a level under it means that the holes would rather be in the band. Two charges' forms may lie at different places, and what is calculated from both then includes the energy of that move. The edges are from a 2×2×2 mesh through Γ. Electrons that spread over more than a quarter of the atoms are the band's, and give no value. Atoms' charges and spins, lengths and harmonic wavenumbers are r²SCAN's, the last with all but the defect's own atoms held. A free energy adds the ideal gases, those atoms' modes and an O₂'s spin states, less the chosen O's three modes for each O of the film that those atoms include or replace, and no other change in the film's vibrations or edges. To see whether the glass itself had relaxed, each of r²SCAN's forms was undone and relaxed, which can miss a gain. A form one hop away wasn't, and may include one. It's the end of a hop that was recorded, and others may end lower. In, Ga and Zn count as bonded to O, F or N within 2.65, 2.35 and 2.5 Å, and to Cl within 0.35 more. Two anions are bonded within 2.1 Å, or 2.3 with Cl. A metal's count of O leaves out an added O₂. Its bond to O is broken or made if it passes that length by 0.15 Å on both sides. Coordinates are in Å from the middle of the defect's anions, or from the O that has most of a lone hole, as are a form's distances to the chosen site and to other forms. The film's change leaves out any atom that is added or taken out, with its bonds.", "film's_making": "The film is modelled by 8 cubic, periodic and stoichiometric cells of 168 atoms, with no surface and no hydrogen of their own. A learned potential cooled each from a melt, at 3 K/ps from 1,900 to 700 K, at no pressure. r²SCAN relaxed the cells to zero pressure, though a cube keeps a shear stress of about 1 GPa, and aged them: it put a vacancy (neutral, and +2) or a proton at each O, or a hydride beside each metal atom, relaxed, undid that and relaxed again, and kept any form that was over 0.04 eV lower with no O–O or metal–metal bond. A wider search can still find lower ones. A sputtered or ALD film isn't made so, and its structure may differ.", "known_errors": "At 30 sites of ten such defects in three compositions, r²SCAN's search was repeated with up to twice the starts and other random shakes. Of their 55 forms, 51 kept their energy within 0.05 eV. The other four differed by 0.3 to 0.5 eV (20 to 35% of r²SCAN's mean gap), two each way, so a search can miss a lower form. The two that fell were among the five traps beside F or Cl, so the level (+1/−1) may well be too high, there by 0.15 eV. In cells four times as large, relaxed again in r²SCAN at the lower cutoff and with no new search, 55 formation energies moved by 0.13 eV, and 39 levels by 0.12 (root mean squares; both about 9% of that gap). Those of charged added O, of two holes and of two trapped electrons moved by up to 0.5. At the same structures, 16 r²SCAN levels differed in VASP by 0.04 eV, and 47 formation energies by 0.08 (root mean squares; 3 and 6% of that gap). From each method's conduction edge, 27 two-electron levels of added O, and of N, F or Cl in an O's place, lay on average 0.60 eV higher in r²SCAN than in the RPA with G₀W₀'s edge, and 0.42 higher in HSE06 (20 and 14% of G₀W₀'s gap). DD-PBE0's and HISS's differed from the RPA's by 2 and 4% of it (root mean squares).", "lab_check": "No energy or level of this defect in an amorphous film was compared with a measurement, so those and their trends with composition are unchecked. In crystals, the enthalpies of making ZnF₂ and GaF₃ from their metals' oxides and F₂, with O₂ given off, were compared with measured ones, at 298 K and with r²SCAN's harmonic modes. HSE06's were 2.5% off (0.05 eV for each F; a root mean square), within our bar of 0.2 eV, r²SCAN's and DD-PBE0's 3%, and HISS's 6%. In crystalline In₂O₃ and ZnO, r²SCAN's search found no form that traps further electrons. That agrees with measured films of In₂O₃ and (Mg,Zn)O, in which F is a shallow donor, though most of their F gives no carrier. HSE06's gap of amorphous InGaZnO₄ is 21% under measured ones, and DD-PBE0's and HISS's are 8 to 9% over.", "cell": {"atoms": "In24 Ga24 Zn24 O96", "side_Å": 12.86, "film's_density_g/cm³": 5.88}, "site": "cell 1, site 100 (Ga3), an O that was chosen at random, apart from its cell's others", "that_O_in_the_perfect_film": {"its_metals_(and_how_many_O_each_has)": "Ga at 1.89 Å (5 O), Ga at 1.89 Å (4 O), Ga at 1.92 Å (5 O)", "Bader_charge_e": -1.34, "electron's_potential_energy_over_the_mean_at_O_eV": -0.28, "atoms_within_3.5_Å_of_it_xyz": "O 0.00 0.00 0.00; Ga 0.91 -0.02 -1.66; Ga 0.94 -1.48 0.71; Ga -1.25 1.41 0.40; O 1.82 -1.76 -0.91; O 0.07 1.65 -2.16; O 2.10 -0.47 1.67; O -2.56 0.73 -0.94; O 0.31 2.37 1.64; Ga 1.57 1.18 2.23; O -0.25 -0.97 -2.82; O -0.17 -2.89 0.89; O -2.09 1.30 2.02; O -1.21 3.25 -0.34"}, "cell's_gap_eV": {"r²SCAN": 1.43, "HSE06": 2.54, "DD-PBE0": 3.48, "HISS": 3.46, "HSE06, relaxed": 2.58}, "calculated_static_permittivity_in_the_correction": 12.8, "charges": [{"charge": "+1", "starting_structures": "35", "it_is": "a fluoride ion", "its_anions": [{"atom": "F", "its_metals_(and_how_many_O_each_has)": "Ga at 2.11 Å (5 O), In at 2.19 Å (4 O)", "Bader_charge_e": -0.8}], "from_the_chosen_site_Å": 1.62, "film's_change": {"furthest_move": "O by 1.17 Å", "move_over_0.5_Å": "4 O and 3 Ga", "bonds_broken": "1 In–O, 1 Ga–O and 1 Zn–O", "bonds_made": "5 Ga–O and 2 Zn–O"}, "atoms_within_3.5_Å_xyz": "F 0.00 0.00 0.00; Ga 1.69 0.98 -0.81; In -0.31 -1.33 -1.71; Zn -1.01 -1.01 2.09; O 0.65 0.45 -2.41; O 0.84 -1.75 1.85; O 2.54 -0.80 -0.39; O 2.14 1.19 1.19; Ga 2.22 -0.65 1.46; O 0.72 2.66 -0.87; O -1.89 2.19 -0.53; Zn -2.89 0.52 -0.30; O -2.35 -0.94 -1.58; O -2.62 -0.13 1.50; Ga -0.51 3.07 0.63; In -0.83 2.08 -2.47; O 0.09 -3.21 -0.95", "its_own_atoms'_wavenumbers_cm⁻¹": [339, 254, 240], "formation_energy_eV": {"r²SCAN": -1.57, "HSE06": -1.32, "DD-PBE0": -0.93, "HISS": -0.91, "HSE06, relaxed": -1.29}, "of_which_the_images'_correction_in_r²SCAN_eV": 0.07, "to_add_for_a_free_energy_eV": {"against": "1 bar of F₂ and 0.2 bar of O₂"}}, {"charge": "−1", "starting_structures": "44, of which 30 shared their charge with a band, or had no bond to hold it", "it_is": "a fluoride ion, with two electrons trapped near it", "its_anions": [{"atom": "F", "its_metals_(and_how_many_O_each_has)": "Ga at 1.96 Å (4 O), Ga at 2.26 Å (4 O), Ga at 2.28 Å (4 O)", "Bader_charge_e": -0.81}], "trapped_electrons": {"of_the_highest_filled_level": "Ga with 3 O has 18% (and gains 0.57 e), In with 4 O has 16% (and gains 0.59 e)", "closest_of_those_metals": "Ga–In at 2.54 Å, against 2.94 in the perfect film"}, "from_the_chosen_site_Å": 0.4, "film's_change": {"furthest_move": "O by 2.22 Å", "move_over_0.5_Å": "8 O, 3 Zn, 4 Ga and 1 In", "bonds_broken": "3 In–O, 4 Ga–O and 3 Zn–O", "bonds_made": "2 In–O, 3 Ga–O and 7 Zn–O"}, "atoms_within_3.5_Å_xyz": "F 0.00 0.00 0.00; Ga 1.08 0.15 -1.63; Ga -1.14 1.93 0.35; Ga 1.43 -1.48 0.97; O 2.09 -1.37 -0.76; O 0.21 1.84 -1.88; O -0.05 -2.56 0.71; O 1.48 -0.09 2.23; O 0.56 2.50 0.88; O -0.19 -0.73 -2.67; O -2.42 1.18 -0.87; In -0.75 -2.54 -1.61; O -1.88 1.66 2.02; Zn -1.67 -2.09 1.84; Ga 1.36 1.85 2.39; In -1.49 1.10 -2.88; Zn -3.38 -0.56 -0.70", "its_own_atoms'_wavenumbers_cm⁻¹": [366, 284, 219], "trapped_electrons'_Kohn–Sham_level_from_the_conduction_edge_eV": {"r²SCAN": -0.48, "HSE06": -1.16, "DD-PBE0": -2.02, "HISS": -1.76, "HSE06, relaxed": -1.25}, "formation_energy_eV": {"r²SCAN": 0.45, "HSE06": 0.26, "DD-PBE0": -0.13, "HISS": 0.08, "HSE06, relaxed": 0.24}, "of_which_the_images'_correction_in_r²SCAN_eV": 0.09, "to_add_for_a_free_energy_eV": {"against": "1 bar of F₂ and 0.2 bar of O₂"}}], "between_the_charges'_forms_in_r²SCAN_Å": {"+1 and −1": 1.3}, "levels_from_the_conduction_edge_eV": {"(+1/−1)": {"r²SCAN": 1.01, "HSE06": 0.79, "DD-PBE0": 0.4, "HISS": 0.49, "HSE06, relaxed": 0.76}}, "stablest_of_these_charges_at_the_conduction_edge,_before_any_hop": {"r²SCAN": "+1", "HSE06": "+1", "DD-PBE0": "+1", "HISS": "+1", "HSE06, relaxed": "+1"}, "those_methods_agree_on_it": true, "formation_energy_of_this_site's_bare_vacancy,_before_any_settling_elsewhere,_by_charge_eV": {"+2": {"r²SCAN": 1.87, "HSE06": 2.05, "DD-PBE0": 2.88, "HISS": 3.05, "HSE06, relaxed": 2.15}, "0": {"r²SCAN": 3.78, "HSE06": 3.64, "DD-PBE0": 3.68, "HISS": 3.95, "HSE06, relaxed": 3.64}}, "energy_of_filling_it_from_½F₂,_with_electrons_at_the_conduction_edge_eV": {"from charge 0 to +1": {"r²SCAN": -5.35, "HSE06": -4.97, "DD-PBE0": -4.61, "HISS": -4.85, "HSE06, relaxed": -4.93}, "from charge +2 to +1": {"r²SCAN": -3.44, "HSE06": -3.38, "DD-PBE0": -3.82, "HISS": -3.96, "HSE06, relaxed": -3.43}}, "if_it_parts_into_that_vacancy_and_a_distant_ion": {"added_ions_compared_in_this_cell": 2, "formation_energy_of_the_lowest_at_−1_eV": {"r²SCAN": -3.21, "HSE06": -3.08, "DD-PBE0": -3.52, "HISS": -3.71, "HSE06, relaxed": -3.09}, "its_sum_with_the_neutral_vacancy's_eV": {"r²SCAN": 0.57, "HSE06": 0.57, "DD-PBE0": 0.15, "HISS": 0.24, "HSE06, relaxed": 0.55}, "that_sum_over_the_searched_form_at_−1_eV": {"r²SCAN": 0.12, "HSE06": 0.3, "DD-PBE0": 0.29, "HISS": 0.16, "HSE06, relaxed": 0.31}, "level_(+1/−1)_with_that_sum,_from_the_conduction_edge_eV": {"r²SCAN": 1.07, "HSE06": 0.95, "DD-PBE0": 0.54, "HISS": 0.57, "HSE06, relaxed": 0.92}}, "notes": ["At charge +1, this is the form into which it settled while its hops were searched, 0.31 eV under the first search's lowest in r²SCAN. ", "At charge −1, in r²SCAN, the highest filled level lies within 0.55 eV of the conduction edge, so in a larger cell the band may take its electrons.", "At charge +1, the film doesn't go back once the defect is undone, but in r²SCAN stays 0.35 eV over where it began.", "At charge −1, the film doesn't go back once the defect is undone, but in r²SCAN stays 0.73 eV over where it began.", "In r²SCAN, HSE06, DD-PBE0, HISS and relaxed HSE06 it's a shallow donor here, unless the ion can leave its site behind, and this form at −1 is at most metastable."], "note_on_the_runs": "A run of rough relaxations has up to four, with the time of all and the steps of the longest.", "run_times": ["rough r²SCAN relaxations of a search, in our DFT code, 45 runs (168 atoms): 70 to 3,797 s each on 4 vCPUs (AMD EPYC, Intel Xeon).", "relaxations with a learned potential, and not DFT (168 atoms): 6 s on one shared H100.", "r²SCAN relaxation and single point, in our DFT code, 7 runs (168 atoms): 158 to 724 s each on 8 vCPUs (AMD EPYC, Intel Xeon).", "single points in HSE06, DD-PBE0, HISS, with the search for lower states, in our DFT code, 3 runs (168 atoms): 42 to 73 s each on one H100.", "HSE06 relaxation and single point, in our DFT code, 3 runs (168 atoms): 23 to 34 s each on one H100.", "r²SCAN force constants by finite differences, in our DFT code, 4 runs (168 atoms): 165 to 887 s each on 8 vCPUs (AMD EPYC, Intel Xeon).", "the molecule F₂ in each method, with its modes, in our DFT code (2 atoms): 213 s on 8 vCPUs (Intel Xeon).", "the molecule O₂ in each method, in our DFT code (2 atoms): 256 s on 8 vCPUs (AMD EPYC).", "rough r²SCAN relaxations of a search, in our DFT code (168 atoms): 59 s on 8 vCPUs (AMD EPYC).", "single points in HSE06, DD-PBE0, HISS, with the search for lower states, in our DFT code (168 atoms): 66 s on one H200.", "HSE06 relaxation and single point, in our DFT code (168 atoms): 23 s on one H200.", "single points in r²SCAN, HSE06, DD-PBE0, HISS, with the search for lower states, in our DFT code (168 atoms): 127 s on one H200.", "single points in HSE06, with the search for lower states, in our DFT code (168 atoms): 34 s on one H200."]}